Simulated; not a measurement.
{"series": "Scattering at one chosen face of each conductor, with one adsorbed C in the cell", "what_changes": "the conductor, and with it the face", "about": "These values are gathered from the members' own records, and the series may have further members that aren't given here. A pair of members is compared in the methods that have both. The methods disagree on it if two put it in opposite orders, each by more than any stated margin, and it's otherwise too close to tell if one is within that margin. Signs are counted likewise. A percentage is null where the mean size is within the margin. Agreement between methods doesn't show that they're right.", "quantities": [{"quantity": "the defect's cross-section, in Å²", "methods_and_checks": ["Plane-wave PAW DFT in the DFT code gave the probabilities with which the face reflects each Bloch state at the Fermi level of a half-infinite crystal into each other one. Boltzmann's equation then gave what that costs a current along the face, with the crystal's own band velocities and one mean free path for all states. Nothing is fitted. Structures were relaxed in r²SCAN (with rVV10 under a sheet), in cells about 1 nm wide, but for steps and ordered layers. A learned potential first relaxed any defects and roughness, and annealed or melted any cover that was laid at random, which may have ordered. All methods share those structures. Faces and their endings were chosen by their geometry, and not by their energies. drift_lost is 0 for a face that keeps every electron's velocity along it, and 1 for a diffuse one, and it passes 1 where electrons are turned back. One minus it is the specularity that gives a thick film the same resistivity under Fuchs' boundary condition on this crystal's own Fermi surface. That isn't the one that the free-electron formula would fit, nor the share that keeps its wavevector. The added resistivity times the thickness is for one such face on a film that is much thicker than the mean free path, and doesn't depend on that path. Both are means over the current's directions in the face, unless one is named. A point defect's cross-section is the rise in drift_lost over the flat bare face's, times the area for each defect. The atoms are frozen. Left out are roughness on scales beyond the cell, any conduction by surface states or by a covering layer itself, collisions while an electron lingers at the face, and a thin film's own quantised bands. This method missed its lab check. The main method differed from 14 measured rises in resistivity of thin single-crystal films, of 6 elemental metals, by a factor of 1.8 on average (all too low), with a guessed roughness or cover and the other face diffuse. In the one magnet it was over fourfold too low. It differed from 12 measured effects of covering or roughening a face by a factor of 2.0 on average, and on differences between one metal's covers did hardly better than predicting none. Nearly all of those measurements are from one laboratory. No compound has a firm check. Earlier calculations of scattering at faces missed too. For adsorbates in eight small cells, a cutoff of 570 eV, a thicker slab and a denser self-consistent mesh each moved drift_lost by at most 1.5%, four times the summed k-points by at most 3% (but one bare face's by 7%), and a deeper and finer relaxation by at most 6%. Cells 1.5 times as wide moved it by at most 3% for four rough faces and by +13% for an oxidised one, and raised four lone adsorbates' cross-sections by 0 to 23%. A smearing of 0.2 eV can itself change a face's reflections. Quantum wave packets, in tight-binding models fitted to DFT, were run on wide unrelaxed films 4 to 10 nm thick, with a lifetime of 15 fs. Their rise over the bulk's resistivity was the following multiple of this model's for the same finite film: 1.07 to 1.4 for rough Cu(111) and Cu(100), 1.4 to 1.6 for rough Rh(111), 1.6 to 2.4 for rough Mo(100), 0.8 to 0.9 for flat Cu(111), 1.2 to 1.3 for flat Rh(111), and 1.6 to 1.9 for flat Mo(100). On flat Cu(100) they gave a rise of 2 to 4%, where this model gives under 0.5%."], "members": [{"member": "Al(111)", "note": "It has one in each 111 Å².", "r²SCAN": 21.7, "PBEsol": 18.8, "LAK": 22.6}, {"member": "Al3Hf(112)", "note": "It has one in each 116 Å².", "r²SCAN": 22.3, "PBEsol": 22.3, "LAK": 21.0, "PBEsol+SOC": 22.2}, {"member": "Al3Li(111)", "note": "It has one in each 111 Å².", "r²SCAN": 10.1, "PBEsol": 11.1, "LAK": 10.7}, {"member": "Al3Lu(111)", "note": "It has one in each 120 Å².", "r²SCAN": -7.2}, {"member": "Al3Ti(112)", "note": "It has one in each 110 Å².", "r²SCAN": 22.7, "PBEsol": 21.6, "LAK": 22.3}, {"member": "Al3Y(0001)", "note": "It has one in each 137 Å². Even the face's atoms over 4.8 Å from the defect moved by 0.51 Å rms, so its cross-section may include a change of the whole cell's reconstruction, and not be a lone defect's."}, {"member": "AuAl(010)", "note": "It has one in each 160 Å². Even the face's atoms over 4.8 Å from the defect moved by 0.18 Å rms, so its cross-section may include a change of the whole cell's reconstruction, and not be a lone defect's. Its own record has a further doubt."}, {"member": "AuAl2(110)", "note": "It has one in each 153 Å². In this cell the flat bare face is reconstructed, with its outermost atoms 0.11 Å rms off the crystal's period. It may differ in another cell or when warm.", "r²SCAN": 72.5, "PBEsol": 73.5, "LAK": 72.7, "PBEsol+SOC": 71.4}, {"member": "B2-RuSi(110)", "note": "It has one in each 96 Å². Its own record has a doubt."}, {"member": "Co(0001)"}, {"member": "CoAl(110)"}, {"member": "CoSi2(111), ending in Si that lies 0.77 Å above the next layer, of Co", "note": "It has one in each 147 Å².", "r²SCAN": 32.3, "PBEsol": 30.6, "LAK": 33.4}, {"member": "Cr3Si(100), ending in Cr and Si"}, {"member": "Cu2Al3(11-20)", "note": "It has one in each 142 Å². Its own record has a doubt."}, {"member": "Cu3Al(100)", "note": "It has one in each 92 Å².", "r²SCAN": 40.7, "PBEsol": 41.0, "LAK": 39.8}, {"member": "CuAl(001), ending in Al that lies 0.22 Å above the next layer, of Al (cut 1)", "note": "It has one in each 146 Å². In this cell the flat bare face is reconstructed, with its outermost atoms 0.42 Å rms off the crystal's period. It may differ in another cell or when warm.", "r²SCAN": 19.7, "PBEsol": 22.7, "LAK": 17.4}, {"member": "CuAl2(110), ending in Al that lies 1.35 Å above the next layer, of Al (cut 1)", "note": "It has one in each 163 Å².", "PBEsol": 40.7, "LAK": 42.4}, {"member": "Ir(111)", "note": "It has one in each 102 Å².", "r²SCAN": 19.6, "PBEsol": 17.7, "LAK": 21.6, "PBEsol+SOC": 18.4}, {"member": "IrAl(110)", "note": "It has one in each 101 Å². Its own record has a doubt."}, {"member": "L12-Al3Zr(111)", "note": "It has one in each 116 Å². Its own record has a doubt."}, {"member": "Mo(110)", "note": "It has one in each 112 Å².", "r²SCAN": 31.7, "PBEsol": 31.4, "LAK": 32.7}, {"member": "Mo3Si(100), ending in Mo and Si", "note": "It has one in each 95 Å².", "r²SCAN": 44.6, "PBEsol": 42.6, "LAK": 46.5}, {"member": "Ni2Al3(11-20)", "note": "It has one in each 135 Å².", "r²SCAN": 61.4, "PBEsol": 56.9, "LAK": 61.8}, {"member": "NiAl(110)", "note": "It has one in each 93 Å².", "r²SCAN": 38.6, "PBEsol": 39.0, "LAK": 36.9}, {"member": "NiSi(010)", "note": "It has one in each 114 Å².", "r²SCAN": 45.7, "PBEsol": 45.0, "LAK": 44.9}, {"member": "NiSi2(111), ending in Si that lies 0.78 Å above the next layer, of Ni", "note": "It has one in each 151 Å².", "r²SCAN": 15.0, "LAK": 14.6}, {"member": "OsAl(110)", "note": "It has one in each 102 Å². In this cell the flat bare face is reconstructed, with its outermost atoms 0.16 Å rms off the crystal's period. It may differ in another cell or when warm.", "PBEsol": 9.5, "PBEsol+SOC": 9.2}, {"member": "Pd2Si(0001), ending in Pd and Si that lies 1.75 Å above the next layer, of Pd and Si (cut 1)", "note": "It has one in each 145 Å².", "r²SCAN": 80.8, "PBEsol": 83.7, "LAK": 77.6}, {"member": "PdSi(010)", "note": "It has one in each 137 Å².", "r²SCAN": 44.6, "PBEsol": 45.6, "LAK": 42.1}, {"member": "Pt2Al3(01-12)", "note": "It has one in each 151 Å².", "r²SCAN": 49.4, "PBEsol": 51.1, "LAK": 48.6, "PBEsol+SOC": 43.4}, {"member": "Pt2Si(112)", "note": "It has one in each 137 Å².", "r²SCAN": 6.7, "PBEsol": 6.3, "PBEsol+SOC": 3.7}, {"member": "PtAl2(110)", "note": "It has one in each 148 Å².", "r²SCAN": 41.2, "PBEsol": 41.8, "LAK": 41.9, "PBEsol+SOC": 44.7}, {"member": "PtSi(010)", "note": "It has one in each 134 Å².", "r²SCAN": 59.4, "PBEsol": 59.0, "LAK": 57.5, "PBEsol+SOC": 57.6}, {"member": "Rh(111)", "note": "It has one in each 100 Å².", "r²SCAN": 15.0, "LAK": 15.7}, {"member": "Rh2Si(010)", "note": "It has one in each 80 Å². Its own record has a doubt."}, {"member": "RhAl(110)", "note": "It has one in each 100 Å². Its own record has a doubt."}, {"member": "RhSi(010)", "note": "It has one in each 141 Å².", "r²SCAN": 21.3, "LAK": 19.0}, {"member": "Ru(0001)", "note": "It has one in each 101 Å².", "r²SCAN": 38.2, "PBEsol": 38.4, "LAK": 37.9}, {"member": "Ru2Al3(110)", "note": "It has one in each 155 Å².", "r²SCAN": 10.3, "PBEsol": 15.5, "LAK": 13.5}, {"member": "RuAl(110)", "note": "It has one in each 101 Å².", "r²SCAN": 14.5, "PBEsol": 15.5, "LAK": 14.6}, {"member": "ScAl(110)", "note": "It has one in each 129 Å². In this cell the flat bare face is reconstructed, with its outermost atoms 0.30 Å rms off the crystal's period. It may differ in another cell or when warm. Even the face's atoms over 4.8 Å from the defect moved by 0.80 Å rms, so its cross-section may include a change of the whole cell's reconstruction, and not be a lone defect's.", "r²SCAN": 33.3, "PBEsol": 32.7, "LAK": 30.9}, {"member": "TiAl(111)", "note": "It has one in each 111 Å².", "r²SCAN": 9.5, "PBEsol": 8.8, "LAK": 11.8}, {"member": "TiSi2(001)", "note": "It has one in each 157 Å². In this cell the flat bare face is reconstructed, with its outermost atoms 0.16 Å rms off the crystal's period. It may differ in another cell or when warm.", "r²SCAN": 34.9, "PBEsol": 35.4, "LAK": 35.4}, {"member": "V3Si(100), ending in Si and V"}, {"member": "VSi2(0001)"}, {"member": "W(110)", "note": "It has one in each 114 Å².", "r²SCAN": 31.7, "PBEsol": 30.4, "LAK": 33.4, "PBEsol+SOC": 33.7}, {"member": "Zr3Al(111)"}]}, {"quantity": "the rise in resistivity times thickness for one defect on each nm², in µΩ cm nm", "methods_and_checks": ["Plane-wave PAW DFT in the DFT code gave the probabilities with which the face reflects each Bloch state at the Fermi level of a half-infinite crystal into each other one. Boltzmann's equation then gave what that costs a current along the face, with the crystal's own band velocities and one mean free path for all states. Nothing is fitted. Structures were relaxed in r²SCAN (with rVV10 under a sheet), in cells about 1 nm wide, but for steps and ordered layers. A learned potential first relaxed any defects and roughness, and annealed or melted any cover that was laid at random, which may have ordered. All methods share those structures. Faces and their endings were chosen by their geometry, and not by their energies. drift_lost is 0 for a face that keeps every electron's velocity along it, and 1 for a diffuse one, and it passes 1 where electrons are turned back. One minus it is the specularity that gives a thick film the same resistivity under Fuchs' boundary condition on this crystal's own Fermi surface. That isn't the one that the free-electron formula would fit, nor the share that keeps its wavevector. The added resistivity times the thickness is for one such face on a film that is much thicker than the mean free path, and doesn't depend on that path. Both are means over the current's directions in the face, unless one is named. A point defect's cross-section is the rise in drift_lost over the flat bare face's, times the area for each defect. The atoms are frozen. Left out are roughness on scales beyond the cell, any conduction by surface states or by a covering layer itself, collisions while an electron lingers at the face, and a thin film's own quantised bands. This method missed its lab check. The main method differed from 14 measured rises in resistivity of thin single-crystal films, of 6 elemental metals, by a factor of 1.8 on average (all too low), with a guessed roughness or cover and the other face diffuse. In the one magnet it was over fourfold too low. It differed from 12 measured effects of covering or roughening a face by a factor of 2.0 on average, and on differences between one metal's covers did hardly better than predicting none. Nearly all of those measurements are from one laboratory. No compound has a firm check. Earlier calculations of scattering at faces missed too. For adsorbates in eight small cells, a cutoff of 570 eV, a thicker slab and a denser self-consistent mesh each moved drift_lost by at most 1.5%, four times the summed k-points by at most 3% (but one bare face's by 7%), and a deeper and finer relaxation by at most 6%. Cells 1.5 times as wide moved it by at most 3% for four rough faces and by +13% for an oxidised one, and raised four lone adsorbates' cross-sections by 0 to 23%. A smearing of 0.2 eV can itself change a face's reflections. Quantum wave packets, in tight-binding models fitted to DFT, were run on wide unrelaxed films 4 to 10 nm thick, with a lifetime of 15 fs. Their rise over the bulk's resistivity was the following multiple of this model's for the same finite film: 1.07 to 1.4 for rough Cu(111) and Cu(100), 1.4 to 1.6 for rough Rh(111), 1.6 to 2.4 for rough Mo(100), 0.8 to 0.9 for flat Cu(111), 1.2 to 1.3 for flat Rh(111), and 1.6 to 1.9 for flat Mo(100). On flat Cu(100) they gave a rise of 2 to 4%, where this model gives under 0.5%."], "members": [{"member": "Al(111)", "note": "It has one in each 111 Å².", "r²SCAN": 2.06, "PBEsol": 1.68, "LAK": 2.18}, {"member": "Al3Hf(112)", "note": "It has one in each 116 Å².", "r²SCAN": 5.9, "PBEsol": 5.89, "LAK": 5.56, "PBEsol+SOC": 5.92}, {"member": "Al3Li(111)", "note": "It has one in each 111 Å².", "r²SCAN": 1.46, "PBEsol": 1.56, "LAK": 1.58}, {"member": "Al3Lu(111)", "note": "It has one in each 120 Å².", "r²SCAN": -1.57, "PBEsol": -1.23, "LAK": -1.33}, {"member": "Al3Ti(112)", "note": "It has one in each 110 Å².", "r²SCAN": 5.73, "PBEsol": 5.44, "LAK": 5.63}, {"member": "Al3Y(0001)", "note": "It has one in each 137 Å². Even the face's atoms over 4.8 Å from the defect moved by 0.51 Å rms, so its cross-section may include a change of the whole cell's reconstruction, and not be a lone defect's."}, {"member": "AuAl(010)", "note": "It has one in each 160 Å². Even the face's atoms over 4.8 Å from the defect moved by 0.18 Å rms, so its cross-section may include a change of the whole cell's reconstruction, and not be a lone defect's. Its own record has a further doubt."}, {"member": "AuAl2(110)", "note": "It has one in each 153 Å². In this cell the flat bare face is reconstructed, with its outermost atoms 0.11 Å rms off the crystal's period. It may differ in another cell or when warm.", "r²SCAN": 12.88, "PBEsol": 12.91, "LAK": 12.93, "PBEsol+SOC": 14.23}, {"member": "B2-RuSi(110)", "note": "It has one in each 96 Å². Its own record has a doubt."}, {"member": "Co(0001)"}, {"member": "CoAl(110)"}, {"member": "CoSi2(111), ending in Si that lies 0.77 Å above the next layer, of Co", "note": "It has one in each 147 Å².", "r²SCAN": 6.09, "PBEsol": 5.69, "LAK": 6.36}, {"member": "Cr3Si(100), ending in Cr and Si"}, {"member": "Cu2Al3(11-20)", "note": "It has one in each 142 Å². Its own record has a doubt."}, {"member": "Cu3Al(100)", "note": "It has one in each 92 Å².", "r²SCAN": 6.8, "PBEsol": 6.62, "LAK": 7.03}, {"member": "CuAl(001), ending in Al that lies 0.22 Å above the next layer, of Al (cut 1)", "note": "It has one in each 146 Å². In this cell the flat bare face is reconstructed, with its outermost atoms 0.42 Å rms off the crystal's period. It may differ in another cell or when warm.", "r²SCAN": 4.62, "PBEsol": 5.26, "LAK": 4.08}, {"member": "CuAl2(110), ending in Al that lies 1.35 Å above the next layer, of Al (cut 1)", "note": "It has one in each 163 Å².", "r²SCAN": 5.57, "PBEsol": 5.08, "LAK": 5.7}, {"member": "Ir(111)", "note": "It has one in each 102 Å².", "r²SCAN": 1.15, "PBEsol": 1.04, "LAK": 1.28, "PBEsol+SOC": 1.15}, {"member": "IrAl(110)", "note": "It has one in each 101 Å². Its own record has a doubt."}, {"member": "L12-Al3Zr(111)", "note": "It has one in each 116 Å². Its own record has a doubt."}, {"member": "Mo(110)", "note": "It has one in each 112 Å².", "r²SCAN": 3.34, "PBEsol": 3.22, "LAK": 3.56}, {"member": "Mo3Si(100), ending in Mo and Si", "note": "It has one in each 95 Å².", "PBEsol": 8.46, "LAK": 9.36}, {"member": "Ni2Al3(11-20)", "note": "It has one in each 135 Å².", "r²SCAN": 18.66, "PBEsol": 15.82, "LAK": 19.52}, {"member": "NiAl(110)", "note": "It has one in each 93 Å².", "r²SCAN": 5.35, "PBEsol": 5.37, "LAK": 5.14}, {"member": "NiSi(010)", "note": "It has one in each 114 Å².", "r²SCAN": 9.92, "PBEsol": 9.79, "LAK": 9.77}, {"member": "NiSi2(111), ending in Si that lies 0.78 Å above the next layer, of Ni", "note": "It has one in each 151 Å².", "r²SCAN": 4.54, "PBEsol": 3.93, "LAK": 4.58}, {"member": "OsAl(110)", "note": "It has one in each 102 Å². In this cell the flat bare face is reconstructed, with its outermost atoms 0.16 Å rms off the crystal's period. It may differ in another cell or when warm.", "r²SCAN": 0.82, "PBEsol": 1.03, "LAK": 0.83, "PBEsol+SOC": 1.06}, {"member": "Pd2Si(0001), ending in Pd and Si that lies 1.75 Å above the next layer, of Pd and Si (cut 1)", "note": "It has one in each 145 Å².", "r²SCAN": 40.32, "PBEsol": 43.35, "LAK": 37.31}, {"member": "PdSi(010)", "note": "It has one in each 137 Å².", "r²SCAN": 10.26, "PBEsol": 10.66, "LAK": 9.53}, {"member": "Pt2Al3(01-12)", "note": "It has one in each 151 Å².", "r²SCAN": 14.26, "PBEsol": 14.59, "PBEsol+SOC": 12.96}, {"member": "Pt2Si(112)", "note": "It has one in each 137 Å².", "r²SCAN": 2.01, "PBEsol": 1.9, "LAK": 1.86, "PBEsol+SOC": 1.15}, {"member": "PtAl2(110)", "note": "It has one in each 148 Å².", "PBEsol": 6.06, "LAK": 6.1, "PBEsol+SOC": 6.9}, {"member": "PtSi(010)", "note": "It has one in each 134 Å².", "r²SCAN": 17.3, "PBEsol": 17.65, "LAK": 16.48, "PBEsol+SOC": 15.98}, {"member": "Rh(111)", "note": "It has one in each 100 Å².", "r²SCAN": 0.78, "PBEsol": 0.77, "LAK": 0.81}, {"member": "Rh2Si(010)", "note": "It has one in each 80 Å². Its own record has a doubt."}, {"member": "RhAl(110)", "note": "It has one in each 100 Å². Its own record has a doubt."}, {"member": "RhSi(010)", "note": "It has one in each 141 Å².", "r²SCAN": 42.38, "PBEsol": 45.05, "LAK": 38.52}, {"member": "Ru(0001)", "note": "It has one in each 101 Å².", "r²SCAN": 2.73, "PBEsol": 2.76, "LAK": 2.72}, {"member": "Ru2Al3(110)", "note": "It has one in each 155 Å².", "r²SCAN": 5.24, "PBEsol": 7.67, "LAK": 6.94}, {"member": "RuAl(110)", "note": "It has one in each 101 Å².", "r²SCAN": 1.58, "PBEsol": 1.68, "LAK": 1.6}, {"member": "ScAl(110)", "note": "It has one in each 129 Å². In this cell the flat bare face is reconstructed, with its outermost atoms 0.30 Å rms off the crystal's period. It may differ in another cell or when warm. Even the face's atoms over 4.8 Å from the defect moved by 0.80 Å rms, so its cross-section may include a change of the whole cell's reconstruction, and not be a lone defect's.", "r²SCAN": 12.56, "PBEsol": 12.4, "LAK": 11.88}, {"member": "TiAl(111)", "note": "It has one in each 111 Å².", "r²SCAN": 1.74, "PBEsol": 1.55}, {"member": "TiSi2(001)", "note": "It has one in each 157 Å². In this cell the flat bare face is reconstructed, with its outermost atoms 0.16 Å rms off the crystal's period. It may differ in another cell or when warm.", "r²SCAN": 5.74, "PBEsol": 5.83, "LAK": 5.79}, {"member": "V3Si(100), ending in Si and V"}, {"member": "VSi2(0001)"}, {"member": "W(110)", "note": "It has one in each 114 Å².", "r²SCAN": 4.6, "PBEsol": 4.08, "LAK": 5.45, "PBEsol+SOC": 5.32}, {"member": "Zr3Al(111)"}]}]}